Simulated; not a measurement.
{"formula": "Ca2Pt2Sn", "space_group": "C2/c", "property": "Bader charges", "method": {"name": "r²SCAN, with Bader's analysis of the density", "program": "our DFT code", "known_error": "In our tests on over 100 crystals, our DFT code's and VASP's mean charges of an element differed by 0.01 e in the median, and by about 0.3 e at most, in perchlorates, where our DFT code's match a calculation with all the electrons."}, "notes": ["A Bader charge is not an oxidation state: in a salt it's usually smaller, and in an alloy it also counts how the atoms share the space.", "Our own script averages the atoms' charges, and gives any maximum of the density on a bond between two like atoms of a non-metal or metalloid to those atoms.", "Electrons between the atoms, as in an electride, count as an atom's unless the density has a maximum there.", "The values leave out spin–orbit coupling."], "values": {"mean_charges_e": {"Ca": 1.4, "Pt": -1.37, "Sn": -0.06}, "mean_basin_volumes_Å3": {"Ca": 14.0, "Pt": 29.0, "Sn": 27.1}}, "structure": {"cell": {"a": 9.958, "b": 5.662, "c": 8.233, "beta": 103.23}, "sites": [["Ca", "8f", 0.1505, 0.1445, 0.1501], ["Pt", "8f", 0.1337, 0.3645, 0.4986], ["Sn", "4e", 0, 0.6466, 0.25]], "relaxed_in": "r²SCAN", "starting_structure": "a calculated one, made by putting other elements into a structure from the Materials Project or the Crystallography Open Database and relaxing it with the learned potential PET-OMat"}, "ground_state": {"method": "r²SCAN", "program": "our DFT code", "energy_above_hull_meV_per_atom": 0, "magnetic_order": "none"}, "run_times": {"this_property": ["Our DFT code, r²SCAN single point with Bader charges (10 atoms, 405 k-points): 16 s on 16 vCPUs (AMD EPYC)."]}}